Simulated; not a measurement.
{"formula": "SrZrAs2", "space_group": "R-3m", "property": "electric field gradients and quadrupole couplings", "method": {"name": "r²SCAN+rVV10", "program": "dft", "known_error": "In our tests on 74 crystals, 83 quadrupole couplings of various elements lay typically 10% from the measured ones, and within 25% four times in five, though small ones can be far off."}, "notes": ["The gradients are for atoms at rest. Vzz is the tensor's principal value of largest size. A coupling is the size of eQVzz/h, for the isotope's tabulated quadrupole moment Q (Stone, IAEA, INDC(NDS)-0833, 2021)."], "caution": "Some of these results are doubtful; see the notes after them.", "structure": {"cell": {"a": 4.025, "c": 21.128}, "sites": [["Sr", "3a", 0, 0, 0], ["Zr", "3b", 0, 0, 0.5], ["As", "6c", 0, 0, 0.2379]], "relaxed_in": "r²SCAN+rVV10", "starting_structure": "a calculated one from the Alexandria database"}, "values": {"sites": {"Sr": {"Vzz_1e21_V_per_m2": -1.42, "asymmetry": 0.0, "isotope": "87Sr", "quadrupole_coupling_size_MHz": 10.4, "highest_NQR_line_MHz": 1.74}, "Zr": {"Vzz_1e21_V_per_m2": -1.97, "asymmetry": 0.0, "isotope": "91Zr", "quadrupole_coupling_size_MHz": 8.38, "highest_NQR_line_MHz": 2.52}, "As": {"Vzz_1e21_V_per_m2": -1.59, "asymmetry": 0.0, "Vzz_axis": "along c", "isotope": "75As", "quadrupole_coupling_size_MHz": 12.0, "highest_NQR_line_MHz": 5.98}}}, "ground_state": {"method": "r²SCAN+rVV10", "program": "dft", "energy_above_hull_meV_per_atom": 0, "magnetic_order": "none"}, "notes_on_the_results": {"notes": ["By Löwdin's projections, As's p orbital along the axis of Vzz holds 1.33 electrons, and the two across it 1.31 each on average. These counts move charge from anions to cations, so they compare only between sites with like neighbours, and to about 0.03 electron. In our tests an imbalance of under 0.2 electron followed the gradient poorly.", "At Sr and Zr, a coarser mesh of k-points may change the gradient by up to a quarter, or by 0.04 × 10²¹ V/m² where it is small."]}, "run_times": {"this_property": ["r²SCAN+rVV10 single point with electric field gradients, 2 runs (4 atoms): 10 s (4,000 k-points) and 20 s (10,976 k-points) on 16 vCPUs (AMD EPYC).", "r²SCAN+rVV10 single point (4 atoms, 2,704 k-points): 31 s on 4 vCPUs (AMD EPYC).", "Together these used 10 vCPU-minutes."]}}